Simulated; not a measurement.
{"material": "amorphous Ti₀.₈Tm₀.₂O₁.₉ on 4H-SiC", "family": "amorphous insulators on GaN and silicon carbide", "design": {"channel": "4H-SiC", "host": "Ti", "guest": "Tm", "share": 0.2, "nitrogen": 0}, "what": "one periodic stack of amorphous Ti₀.₈Tm₀.₂O₁.₉ and 4H-SiC(0001), with two interfaces", "formula": "Ti24Tm6C120H24O69Si120", "method": "Quenched from the melt with the learned potential PET-MAD, and partly relaxed in r²SCAN (our DFT code) with the channel's inner planes held. The barriers use this stack's line-up, HSE06 edges for the channel, and dielectric-dependent PBE0 edges for the vibrating glass. The channel is two mirrored halves, whose backs are capped with hydrogen and face each other across a gap.", "check_against_measurements": {"summary": "Barriers for holes were compared with 18 photoemission values from three groups, mostly of simple oxides on GaN. A change of insulator within one group's values was 0.63 eV off, against 1.03 eV for predicting no change, but among the metal oxides alone it was hardly better than predicting no change. Barriers for electrons failed the same check (1.6 eV off, no better than no change), and oxynitrides, the interface's own dipole and the other properties are unchecked.", "properties": {"barrier for holes": {"bar": "missed, with an error in a change of 0.63 eV, where 0.5 was allowed and predicting no change gives 1.03", "least_change_taken_as_resolved": "0.65 eV"}}, "failed": {"barrier for electrons": "an error in a change of 1.63 eV, against a bar of 0.50 and 1.60 for predicting no change"}}, "known_limit": "Against 12 measured cases on GaN and SiC, ten of this method's conduction edges were within about 0.8 eV, as often high as low. MgO's was about 3 eV too low, and that of an oxide of Al and Ti 1.5 eV too high. So a change in the barrier for electrons between insulators was no better than predicting none. Where our DFT code holds a lanthanide's 4f shell in the core, it uses pslibrary's PAW files with an added f projector. That projector was set by agreement with VASP, so a repeat in VASP isn't wholly independent.", "caveats": ["The learned potential treated Tm as Lu. DFT has Tm with its 4f shell in the core, so the edges leave out any 4f levels.", "By our own rule, a cell is partly crystallised if its cations' strongest Bragg peak is over half a perfect crystal's. Glassy ones have 0.15 to 0.4 of it, and some lie between.", "The hybrid's gaps of these glasses can miss those of real films by about 2 eV either way. Silica's is 9.9 eV against a measured 8.9 (Afanas'ev and Stesmans, 2000), and MgO's barriers on GaN are 2.3 eV for holes and 0.1 for electrons, against a measured 1.2 and 2.8 (Supardan and colleagues, 2019)."], "quench_ps": 14.1, "partly_crystallised": false, "strongest_bragg_peak_of_the_cations": 0.253, "barriers_ev": {"electrons": -0.196, "holes": 1.881}, "r2scan_gap_at_one_k_point_ev": 2.063, "largest_force_left_ev_angstrom": 0.05, "structure_from_learned_potential": {"lattice_angstrom": [[9.228, 5.328, 0.0], [-9.228, 5.328, 0.0], [0.0, 0.0, 42.446]], "sites_fractional": [["Si", 0.0087, 0.5015, 0.6474], ["Si", 0.1676, 0.8337, 0.6462], ["Si", 0.9984, 0.9993, 0.6453], ["Si", 0.1719, 0.3351, 0.645], ["Si", 0.3361, 0.67, 0.6446], ["Si", 0.3323, 0.1644, 0.644], ["Si", 0.5045, 0.5006, 0.6458], ["Si", 0.6663, 0.8313, 0.6445], ["Si", 0.501, 0.9994, 0.6445], ["Si", 0.6666, 0.3303, 0.6465], ["Si", 0.8325, 0.6692, 0.6457], ["Si", 0.8335, 0.1704, 0.6475], ["C", 0.1683, 0.6682, 0.6309], ["C", 0.3328, 0.9986, 0.6304], ["C", 0.1653, 0.1662, 0.6307], ["C", 0.3371, 0.5019, 0.6309], ["C", 0.5013, 0.8327, 0.6298], ["C", 0.5013, 0.3326, 0.6311], ["C", 0.6671, 0.6659, 0.6297], ["C", 0.8331, 0.0023, 0.6316], ["C", 0.6684, 0.1674, 0.6305], ["C", 0.8372, 0.5009, 0.6335], ["C", 0.0012, 0.8341, 0.631], ["C", 0.0031, 0.3338, 0.6317], ["Si", 0.1666, 0.6668, 0.5864], ["Si", 0.333, 0.9994, 0.5862], ["Si", 0.1658, 0.1665, 0.5861], ["Si", 0.3342, 0.5005, 0.5863], ["Si", 0.5002, 0.833, 0.5859], ["Si", 0.5006, 0.3332, 0.5865], ["Si", 0.6665, 0.6663, 0.5859], ["Si", 0.8332, 0.0009, 0.5867], ["Si", 0.6672, 0.1669, 0.5864], ["Si", 0.8343, 0.5001, 0.5874], ["Si", 0.0002, 0.8334, 0.5864], ["Si", 0.0002, 0.3333, 0.5868], ["C", 0.1667, 0.5, 0.5716], ["C", 0.3333, 0.8333, 0.5716], ["C", 0.1667, 1.0, 0.5716], ["C", 0.3333, 0.3333, 0.5716], ["C", 0.5, 0.6667, 0.5716], ["C", 0.5, 0.1667, 0.5716], ["C", 0.6667, 0.5, 0.5716], ["C", 0.8333, 0.8333, 0.5716], ["C", 0.6667, 1.0, 0.5716], ["C", 0.8333, 0.3333, 0.5716], ["C", 0.0, 0.6667, 0.5716], ["C", 0.0, 0.1667, 0.5716], ["Si", 0.1667, 0.5, 0.527], ["Si", 0.3333, 0.8333, 0.527], ["Si", 0.1667, 1.0, 0.527], ["Si", 0.3333, 0.3333, 0.527], ["Si", 0.5, 0.6667, 0.527], ["Si", 0.5, 0.1667, 0.527], ["Si", 0.6667, 0.5, 0.527], ["Si", 0.8333, 0.8333, 0.527], ["Si", 0.6667, 1.0, 0.527], ["Si", 0.8333, 0.3333, 0.527], ["Si", 0.0, 0.6667, 0.527], ["Si", 0.0, 0.1667, 0.527], ["C", 0.1667, 0.6667, 0.5121], ["C", 0.3333, 0.0, 0.5121], ["C", 0.1667, 0.1667, 0.5121], ["C", 0.3333, 0.5, 0.5121], ["C", 0.5, 0.8333, 0.5121], ["C", 0.5, 0.3333, 0.5121], ["C", 0.6667, 0.6667, 0.5121], ["C", 0.8333, 0.0, 0.5121], ["C", 0.6667, 0.1667, 0.5121], ["C", 0.8333, 0.5, 0.5121], ["C", 0.0, 0.8333, 0.5121], ["C", 0.0, 0.3333, 0.5121], ["Si", 0.1667, 0.6667, 0.4677], ["Si", 0.3333, 0.0, 0.4677], ["Si", 0.1667, 0.1667, 0.4677], ["Si", 0.3333, 0.5, 0.4677], ["Si", 0.5, 0.8333, 0.4677], ["Si", 0.5, 0.3333, 0.4677], ["Si", 0.6667, 0.6667, 0.4677], ["Si", 0.8333, 0.0, 0.4677], ["Si", 0.6667, 0.1667, 0.4677], ["Si", 0.8333, 0.5, 0.4677], ["Si", 0.0, 0.8333, 0.4677], ["Si", 0.0, 0.3333, 0.4677], ["C", 1.0, 0.5, 0.453], ["C", 0.1667, 0.8333, 0.453], ["C", 0.0, 0.0, 0.453], ["C", 0.1667, 0.3333, 0.453], ["C", 0.3333, 0.6667, 0.453], ["C", 0.3333, 0.1667, 0.453], ["C", 0.5, 0.5, 0.453], ["C", 0.6667, 0.8333, 0.453], ["C", 0.5, 1.0, 0.453], ["C", 0.6667, 0.3333, 0.453], ["C", 0.8333, 0.6667, 0.453], ["C", 0.8333, 0.1667, 0.453], ["Si", 1.0, 0.5, 0.4084], ["Si", 0.1667, 0.8333, 0.4084], ["Si", 0.0, 0.0, 0.4084], ["Si", 0.1667, 0.3333, 0.4084], ["Si", 0.3333, 0.6667, 0.4084], ["Si", 0.3333, 0.1667, 0.4084], ["Si", 0.5, 0.5, 0.4084], ["Si", 0.6667, 0.8333, 0.4084], ["Si", 0.5, 1.0, 0.4084], ["Si", 0.6667, 0.3333, 0.4084], ["Si", 0.8333, 0.6667, 0.4084], ["Si", 0.8333, 0.1667, 0.4084], ["C", 0.1667, 0.6667, 0.3935], ["C", 0.3333, 0.0, 0.3935], ["C", 0.1667, 0.1667, 0.3935], ["C", 0.3333, 0.5, 0.3935], ["C", 0.5, 0.8333, 0.3935], ["C", 0.5, 0.3333, 0.3935], ["C", 0.6667, 0.6667, 0.3935], ["C", 0.8333, 0.0, 0.3935], ["C", 0.6667, 0.1667, 0.3935], ["C", 0.8333, 0.5, 0.3935], ["C", 0.0, 0.8333, 0.3935], ["C", 0.0, 0.3333, 0.3935], ["H", 0.1667, 0.6667, 0.3683], ["H", 0.3333, 0.0, 0.3683], ["H", 0.1667, 0.1667, 0.3683], ["H", 0.3333, 0.5, 0.3683], ["H", 0.5, 0.8333, 0.3683], ["H", 0.5, 0.3333, 0.3683], ["H", 0.6667, 0.6667, 0.3683], ["H", 0.8333, 0.0, 0.3683], ["H", 0.6667, 0.1667, 0.3683], ["H", 0.8333, 0.5, 0.3683], ["H", 0.0, 0.8333, 0.3683], ["H", 0.0, 0.3333, 0.3683], ["Si", 0.9965, 0.5028, 0.999], ["Si", 0.167, 0.8392, 0.9998], ["Si", 0.9992, 0.0027, 0.0008], ["Si", 0.1681, 0.3396, 0.0], ["Si", 0.3359, 0.6686, 0.0008], ["Si", 0.3352, 0.1706, 0.001], ["Si", 0.5008, 0.5032, 0.0014], ["Si", 0.6662, 0.8343, 0.0006], ["Si", 0.4963, 0.0011, 0.9995], ["Si", 0.6666, 0.3387, 0.9993], ["Si", 0.8329, 0.671, 0.0009], ["Si", 0.8345, 0.1693, 0.9983], ["C", 0.1665, 0.6697, 0.0134], ["C", 0.3325, 0.0027, 0.0155], ["C", 0.1669, 0.1707, 0.0142], ["C", 0.3343, 0.502, 0.0159], ["C", 0.5007, 0.8371, 0.0147], ["C", 0.501, 0.3367, 0.0154], ["C", 0.6668, 0.6687, 0.0157], ["C", 0.8324, 0.0023, 0.0147], ["C", 0.6658, 0.1694, 0.013], ["C", 0.8325, 0.5035, 0.0148], ["C", 0.9999, 0.8356, 0.0153], ["C", 0.0002, 0.3375, 0.0144], ["Si", 0.1664, 0.667, 0.0587], ["Si", 0.3332, 0.0003, 0.0595], ["Si", 0.1666, 0.1675, 0.0591], ["Si", 0.3333, 0.5001, 0.0598], ["Si", 0.5003, 0.8342, 0.0592], ["Si", 0.5004, 0.3338, 0.0596], ["Si", 0.6668, 0.6669, 0.0598], ["Si", 0.8331, 0.0005, 0.0591], ["Si", 0.6665, 0.1672, 0.0584], ["Si", 0.8331, 0.5003, 0.0592], ["Si", 0.0, 0.8335, 0.0595], ["Si", 0.0, 0.3342, 0.0589], ["C", 0.1667, 0.5, 0.074], ["C", 0.3333, 0.8333, 0.074], ["C", 0.1667, 1.0, 0.074], ["C", 0.3333, 0.3333, 0.074], ["C", 0.5, 0.6667, 0.074], ["C", 0.5, 0.1667, 0.074], ["C", 0.6667, 0.5, 0.074], ["C", 0.8333, 0.8333, 0.074], ["C", 0.6667, 1.0, 0.074], ["C", 0.8333, 0.3333, 0.074], ["C", 0.0, 0.6667, 0.074], ["C", 0.0, 0.1667, 0.074], ["Si", 0.1667, 0.5, 0.1186], ["Si", 0.3333, 0.8333, 0.1186], ["Si", 0.1667, 1.0, 0.1186], ["Si", 0.3333, 0.3333, 0.1186], ["Si", 0.5, 0.6667, 0.1186], ["Si", 0.5, 0.1667, 0.1186], ["Si", 0.6667, 0.5, 0.1186], ["Si", 0.8333, 0.8333, 0.1186], ["Si", 0.6667, 1.0, 0.1186], ["Si", 0.8333, 0.3333, 0.1186], ["Si", 0.0, 0.6667, 0.1186], ["Si", 0.0, 0.1667, 0.1186], ["C", 0.1667, 0.6667, 0.1335], ["C", 0.3333, 0.0, 0.1335], ["C", 0.1667, 0.1667, 0.1335], ["C", 0.3333, 0.5, 0.1335], ["C", 0.5, 0.8333, 0.1335], ["C", 0.5, 0.3333, 0.1335], ["C", 0.6667, 0.6667, 0.1335], ["C", 0.8333, 0.0, 0.1335], ["C", 0.6667, 0.1667, 0.1335], ["C", 0.8333, 0.5, 0.1335], ["C", 0.0, 0.8333, 0.1335], ["C", 0.0, 0.3333, 0.1335], ["Si", 0.1667, 0.6667, 0.178], ["Si", 0.3333, 0.0, 0.178], ["Si", 0.1667, 0.1667, 0.178], ["Si", 0.3333, 0.5, 0.178], ["Si", 0.5, 0.8333, 0.178], ["Si", 0.5, 0.3333, 0.178], ["Si", 0.6667, 0.6667, 0.178], ["Si", 0.8333, 0.0, 0.178], ["Si", 0.6667, 0.1667, 0.178], ["Si", 0.8333, 0.5, 0.178], ["Si", 0.0, 0.8333, 0.178], ["Si", 0.0, 0.3333, 0.178], ["C", 1.0, 0.5, 0.1927], ["C", 0.1667, 0.8333, 0.1927], ["C", 0.0, 0.0, 0.1927], ["C", 0.1667, 0.3333, 0.1927], ["C", 0.3333, 0.6667, 0.1927], ["C", 0.3333, 0.1667, 0.1927], ["C", 0.5, 0.5, 0.1927], ["C", 0.6667, 0.8333, 0.1927], ["C", 0.5, 1.0, 0.1927], ["C", 0.6667, 0.3333, 0.1927], ["C", 0.8333, 0.6667, 0.1927], ["C", 0.8333, 0.1667, 0.1927], ["Si", 1.0, 0.5, 0.2373], ["Si", 0.1667, 0.8333, 0.2373], ["Si", 0.0, 0.0, 0.2373], ["Si", 0.1667, 0.3333, 0.2373], ["Si", 0.3333, 0.6667, 0.2373], ["Si", 0.3333, 0.1667, 0.2373], ["Si", 0.5, 0.5, 0.2373], ["Si", 0.6667, 0.8333, 0.2373], ["Si", 0.5, 1.0, 0.2373], ["Si", 0.6667, 0.3333, 0.2373], ["Si", 0.8333, 0.6667, 0.2373], ["Si", 0.8333, 0.1667, 0.2373], ["C", 0.1667, 0.6667, 0.2521], ["C", 0.3333, 0.0, 0.2521], ["C", 0.1667, 0.1667, 0.2521], ["C", 0.3333, 0.5, 0.2521], ["C", 0.5, 0.8333, 0.2521], ["C", 0.5, 0.3333, 0.2521], ["C", 0.6667, 0.6667, 0.2521], ["C", 0.8333, 0.0, 0.2521], ["C", 0.6667, 0.1667, 0.2521], ["C", 0.8333, 0.5, 0.2521], ["C", 0.0, 0.8333, 0.2521], ["C", 0.0, 0.3333, 0.2521], ["H", 0.1667, 0.6667, 0.2773], ["H", 0.3333, 0.0, 0.2773], ["H", 0.1667, 0.1667, 0.2773], ["H", 0.3333, 0.5, 0.2773], ["H", 0.5, 0.8333, 0.2773], ["H", 0.5, 0.3333, 0.2773], ["H", 0.6667, 0.6667, 0.2773], ["H", 0.8333, 0.0, 0.2773], ["H", 0.6667, 0.1667, 0.2773], ["H", 0.8333, 0.5, 0.2773], ["H", 0.0, 0.8333, 0.2773], ["H", 0.0, 0.3333, 0.2773], ["Ti", 0.8333, 0.507, 0.9292], ["O", 0.1104, 0.4392, 0.7474], ["O", 0.0792, 0.6725, 0.7544], ["Tm", 0.2109, 0.1745, 0.8801], ["Tm", 0.5117, 0.8569, 0.7146], ["O", 0.0827, 0.141, 0.8391], ["Ti", 0.3358, 0.5166, 0.9359], ["O", 0.6178, 0.1106, 0.7354], ["O", 0.6652, 0.3592, 0.9605], ["Ti", 0.9621, 0.2114, 0.8484], ["O", 0.306, 0.8418, 0.9015], ["O", 0.937, 0.0502, 0.7873], ["O", 0.8222, 0.6893, 0.6836], ["O", 0.0777, 0.1806, 0.7325], ["O", 0.9803, 0.6891, 0.9098], ["O", 0.2212, 0.0285, 0.7405], ["O", 0.8663, 0.7192, 0.7942], ["Ti", 0.8724, 0.6154, 0.7595], ["O", 0.822, 0.266, 0.8343], ["Ti", 0.1664, 0.8401, 0.7276], ["O", 0.211, 0.5304, 0.9101], ["O", 0.2455, 0.3057, 0.7849], ["O", 0.292, 0.6205, 0.7949], ["O", 0.3921, 0.5713, 0.7314], ["Ti", 0.7547, 0.0079, 0.7723], ["O", 0.7268, 0.9027, 0.7372], ["O", 0.4804, 0.781, 0.8542], ["O", 0.1582, 0.9799, 0.91], ["O", 0.4542, 0.1601, 0.9115], ["Ti", 0.4802, 0.1704, 0.8321], ["Tm", 0.9904, 0.3292, 0.9294], ["O", 0.1952, 0.3498, 0.6845], ["O", 0.502, 0.5051, 0.9622], ["O", 0.3059, 0.4882, 0.8557], ["O", 0.9192, 0.5053, 0.7959], ["O", 0.6668, 0.8245, 0.683], ["O", 0.0327, 0.2405, 0.888], ["Ti", 0.8416, 0.8426, 0.7078], ["Ti", 0.4899, 0.3185, 0.9332], ["O", 0.3526, 0.1776, 0.9627], ["Ti", 0.2377, 0.1806, 0.7178], ["O", 0.4892, 0.5085, 0.8122], ["Ti", 0.611, 0.9567, 0.8372], ["Ti", 0.5092, 0.4977, 0.727], ["O", 0.3334, 0.6704, 0.6839], ["O", 0.8476, 0.3875, 0.9058], ["O", 0.5405, 0.0617, 0.8548], ["Tm", 0.4396, 0.1048, 0.7616], ["O", 0.1784, 0.3592, 0.9612], ["Ti", 0.1065, 0.5445, 0.7817], ["Ti", 0.6678, 0.6937, 0.9327], ["O", 0.4149, 0.3016, 0.7372], ["Ti", 0.7545, 0.2678, 0.7153], ["O", 0.6664, 0.3198, 0.685], ["Ti", 0.7887, 0.3061, 0.7961], ["Ti", 0.1248, 0.79, 0.8798], ["Ti", 0.3102, 0.6566, 0.8743], ["O", 0.1616, 0.6626, 0.8568], ["Ti", 0.6674, 0.6617, 0.8013], ["O", 0.8473, 0.1744, 0.9608], ["O", 0.1613, 0.8263, 0.685], ["O", 0.8034, 0.0179, 0.8504], ["O", 0.8597, 0.2196, 0.7661], ["O", 0.5029, 0.6434, 0.9081], ["O", 0.8297, 0.8261, 0.9126], ["O", 0.8336, 0.6798, 0.9614], ["O", 0.4977, 0.9877, 0.6818], ["O", 0.9505, 0.7951, 0.735], ["Ti", 0.2955, 0.4623, 0.8111], ["O", 0.1664, 0.8577, 0.9612], ["O", 0.6167, 0.0323, 0.796], ["O", 0.9994, 0.9928, 0.9625], ["O", 0.6553, 0.5035, 0.9123], ["O", 0.662, 0.8135, 0.9625], ["O", 0.0436, 0.4999, 0.6859], ["O", 0.6802, 0.8382, 0.8009], ["O", 0.3562, 0.356, 0.9122], ["Tm", 0.9203, 0.9072, 0.8284], ["O", 0.3447, 0.0526, 0.8072], ["O", 0.9859, 0.9886, 0.6846], ["O", 0.3463, 0.6564, 0.9629], ["O", 0.3433, 0.8764, 0.7411], ["O", 0.7179, 0.6807, 0.8435], ["O", 0.419, 0.2763, 0.8556], ["O", 0.6682, 0.5954, 0.7537], ["O", 0.0839, 0.8892, 0.853], ["Ti", 0.1992, 0.4988, 0.7072], ["O", 0.8336, 0.1908, 0.686], ["O", 0.5184, 0.5, 0.6841], ["Tm", 0.5262, 0.5133, 0.8668], ["Ti", 0.0624, 0.2396, 0.771], ["O", 0.4683, 0.9876, 0.9612], ["O", 0.6036, 0.2816, 0.7982], ["O", 0.313, 0.156, 0.6818], ["Ti", 0.9938, 0.8614, 0.9345], ["Ti", 0.3395, 0.9814, 0.9318], ["O", 0.9745, 0.4974, 0.9605], ["O", 0.0753, 0.3739, 0.8095], ["O", 0.7945, 0.4248, 0.7422]]}, "structure_after_r2scan": {"lattice_angstrom": [[9.228, 5.328, 0.0], [-9.228, 5.328, 0.0], [0.0, 0.0, 42.446]], "sites_fractional": [["Si", 0.0082, 0.5001, 0.6472], ["Si", 0.1667, 0.8321, 0.6461], ["Si", 0.9979, 0.9979, 0.6451], ["Si", 0.1704, 0.3335, 0.6448], ["Si", 0.3354, 0.6683, 0.645], ["Si", 0.3316, 0.1633, 0.6439], ["Si", 0.5036, 0.4993, 0.6457], ["Si", 0.6664, 0.8308, 0.6443], ["Si", 0.5006, 0.9987, 0.6445], ["Si", 0.6643, 0.3286, 0.6457], ["Si", 0.8316, 0.6677, 0.6452], ["Si", 0.8326, 0.1692, 0.6467], ["C", 0.1682, 0.6672, 0.631], ["C", 0.3323, 0.9976, 0.6305], ["C", 0.1647, 0.1651, 0.6306], ["C", 0.3362, 0.5008, 0.6311], ["C", 0.5008, 0.8316, 0.63], ["C", 0.4997, 0.3317, 0.6308], ["C", 0.6662, 0.6648, 0.6297], ["C", 0.8331, 0.0014, 0.6314], ["C", 0.6673, 0.1661, 0.6301], ["C", 0.8363, 0.4995, 0.6334], ["C", 0.0008, 0.8329, 0.6309], ["C", 0.0023, 0.3326, 0.6314], ["Si", 0.1667, 0.6668, 0.5865], ["Si", 0.3329, 0.9992, 0.5862], ["Si", 0.1656, 0.1662, 0.5861], ["Si", 0.3342, 0.5004, 0.5864], ["Si", 0.5, 0.8326, 0.586], ["Si", 0.5001, 0.333, 0.5863], ["Si", 0.6661, 0.666, 0.5859], ["Si", 0.8332, 0.0007, 0.5866], ["Si", 0.6669, 0.1665, 0.5863], ["Si", 0.8343, 0.4999, 0.5873], ["Si", 0.0003, 0.8333, 0.5864], ["Si", 0.0002, 0.3331, 0.5867], ["C", 0.1667, 0.5, 0.5716], ["C", 0.3333, 0.8333, 0.5716], ["C", 0.1667, 1.0, 0.5716], ["C", 0.3333, 0.3333, 0.5716], ["C", 0.5, 0.6667, 0.5716], ["C", 0.5, 0.1667, 0.5716], ["C", 0.6667, 0.5, 0.5716], ["C", 0.8333, 0.8333, 0.5716], ["C", 0.6667, 1.0, 0.5716], ["C", 0.8333, 0.3333, 0.5716], ["C", 0.0, 0.6667, 0.5716], ["C", 0.0, 0.1667, 0.5716], ["Si", 0.1667, 0.5, 0.527], ["Si", 0.3333, 0.8333, 0.527], ["Si", 0.1667, 1.0, 0.527], ["Si", 0.3333, 0.3333, 0.527], ["Si", 0.5, 0.6667, 0.527], ["Si", 0.5, 0.1667, 0.527], ["Si", 0.6667, 0.5, 0.527], ["Si", 0.8333, 0.8333, 0.527], ["Si", 0.6667, 1.0, 0.527], ["Si", 0.8333, 0.3333, 0.527], ["Si", 0.0, 0.6667, 0.527], ["Si", 0.0, 0.1667, 0.527], ["C", 0.1667, 0.6667, 0.5121], ["C", 0.3333, 0.0, 0.5121], ["C", 0.1667, 0.1667, 0.5121], ["C", 0.3333, 0.5, 0.5121], ["C", 0.5, 0.8333, 0.5121], ["C", 0.5, 0.3333, 0.5121], ["C", 0.6667, 0.6667, 0.5121], ["C", 0.8333, 0.0, 0.5121], ["C", 0.6667, 0.1667, 0.5121], ["C", 0.8333, 0.5, 0.5121], ["C", 0.0, 0.8333, 0.5121], ["C", 0.0, 0.3333, 0.5121], ["Si", 0.1667, 0.6667, 0.4677], ["Si", 0.3333, 0.0, 0.4677], ["Si", 0.1667, 0.1667, 0.4677], ["Si", 0.3333, 0.5, 0.4677], ["Si", 0.5, 0.8333, 0.4677], ["Si", 0.5, 0.3333, 0.4677], ["Si", 0.6667, 0.6667, 0.4677], ["Si", 0.8333, 0.0, 0.4677], ["Si", 0.6667, 0.1667, 0.4677], ["Si", 0.8333, 0.5, 0.4677], ["Si", 0.0, 0.8333, 0.4677], ["Si", 0.0, 0.3333, 0.4677], ["C", 1.0, 0.5, 0.453], ["C", 0.1667, 0.8333, 0.453], ["C", 0.0, 0.0, 0.453], ["C", 0.1667, 0.3333, 0.453], ["C", 0.3333, 0.6667, 0.453], ["C", 0.3333, 0.1667, 0.453], ["C", 0.5, 0.5, 0.453], ["C", 0.6667, 0.8333, 0.453], ["C", 0.5, 1.0, 0.453], ["C", 0.6667, 0.3333, 0.453], ["C", 0.8333, 0.6667, 0.453], ["C", 0.8333, 0.1667, 0.453], ["Si", 1.0, 0.5, 0.4084], ["Si", 0.1667, 0.8333, 0.4084], ["Si", 0.0, 0.0, 0.4084], ["Si", 0.1667, 0.3333, 0.4084], ["Si", 0.3333, 0.6667, 0.4084], ["Si", 0.3333, 0.1667, 0.4084], ["Si", 0.5, 0.5, 0.4084], ["Si", 0.6667, 0.8333, 0.4084], ["Si", 0.5, 1.0, 0.4084], ["Si", 0.6667, 0.3333, 0.4084], ["Si", 0.8333, 0.6667, 0.4084], ["Si", 0.8333, 0.1667, 0.4084], ["C", 0.1667, 0.6667, 0.3935], ["C", 0.3333, 0.0, 0.3935], ["C", 0.1667, 0.1667, 0.3935], ["C", 0.3333, 0.5, 0.3935], ["C", 0.5, 0.8333, 0.3935], ["C", 0.5, 0.3333, 0.3935], ["C", 0.6667, 0.6667, 0.3935], ["C", 0.8333, 0.0, 0.3935], ["C", 0.6667, 0.1667, 0.3935], ["C", 0.8333, 0.5, 0.3935], ["C", 0.0, 0.8333, 0.3935], ["C", 0.0, 0.3333, 0.3935], ["H", 0.1667, 0.6667, 0.3683], ["H", 0.3333, 0.0, 0.3683], ["H", 0.1667, 0.1667, 0.3683], ["H", 0.3333, 0.5, 0.3683], ["H", 0.5, 0.8333, 0.3683], ["H", 0.5, 0.3333, 0.3683], ["H", 0.6667, 0.6667, 0.3683], ["H", 0.8333, 0.0, 0.3683], ["H", 0.6667, 0.1667, 0.3683], ["H", 0.8333, 0.5, 0.3683], ["H", 0.0, 0.8333, 0.3683], ["H", 0.0, 0.3333, 0.3683], ["Si", 0.9953, 0.4997, 0.9992], ["Si", 0.1662, 0.836, 0.0002], ["Si", 0.9983, 0.0001, 0.0008], ["Si", 0.1673, 0.3366, 0.0003], ["Si", 0.3349, 0.6662, 0.0007], ["Si", 0.3341, 0.1675, 0.0011], ["Si", 0.4998, 0.5006, 0.0016], ["Si", 0.6655, 0.832, 0.0006], ["Si", 0.4957, 0.9985, 0.9996], ["Si", 0.6656, 0.3356, 0.9995], ["Si", 0.832, 0.6681, 0.0012], ["Si", 0.833, 0.1658, 0.9985], ["C", 0.1657, 0.667, 0.0133], ["C", 0.3319, 0.0003, 0.0155], ["C", 0.1661, 0.1682, 0.0142], ["C", 0.3335, 0.4999, 0.0159], ["C", 0.5, 0.8347, 0.0146], ["C", 0.5, 0.3342, 0.0153], ["C", 0.666, 0.6664, 0.0157], ["C", 0.8317, 0.9997, 0.0147], ["C", 0.665, 0.1669, 0.0131], ["C", 0.8316, 0.501, 0.0149], ["C", 0.9991, 0.8334, 0.0153], ["C", 0.9992, 0.3348, 0.0143], ["Si", 0.1663, 0.6664, 0.0587], ["Si", 0.3331, 0.9999, 0.0595], ["Si", 0.1665, 0.167, 0.0592], ["Si", 0.3332, 0.4997, 0.0597], ["Si", 0.5002, 0.8338, 0.0592], ["Si", 0.5002, 0.3334, 0.0596], ["Si", 0.6666, 0.6665, 0.0597], ["Si", 0.8328, 0.9999, 0.0591], ["Si", 0.6662, 0.1666, 0.0585], ["Si", 0.8329, 0.4999, 0.0593], ["Si", 0.9998, 0.8331, 0.0595], ["Si", 0.9999, 0.3337, 0.0589], ["C", 0.1667, 0.5, 0.074], ["C", 0.3333, 0.8333, 0.074], ["C", 0.1667, 1.0, 0.074], ["C", 0.3333, 0.3333, 0.074], ["C", 0.5, 0.6667, 0.074], ["C", 0.5, 0.1667, 0.074], ["C", 0.6667, 0.5, 0.074], ["C", 0.8333, 0.8333, 0.074], ["C", 0.6667, 1.0, 0.074], ["C", 0.8333, 0.3333, 0.074], ["C", 0.0, 0.6667, 0.074], ["C", 0.0, 0.1667, 0.074], ["Si", 0.1667, 0.5, 0.1186], ["Si", 0.3333, 0.8333, 0.1186], ["Si", 0.1667, 1.0, 0.1186], ["Si", 0.3333, 0.3333, 0.1186], ["Si", 0.5, 0.6667, 0.1186], ["Si", 0.5, 0.1667, 0.1186], ["Si", 0.6667, 0.5, 0.1186], ["Si", 0.8333, 0.8333, 0.1186], ["Si", 0.6667, 1.0, 0.1186], ["Si", 0.8333, 0.3333, 0.1186], ["Si", 0.0, 0.6667, 0.1186], ["Si", 0.0, 0.1667, 0.1186], ["C", 0.1667, 0.6667, 0.1335], ["C", 0.3333, 0.0, 0.1335], ["C", 0.1667, 0.1667, 0.1335], ["C", 0.3333, 0.5, 0.1335], ["C", 0.5, 0.8333, 0.1335], ["C", 0.5, 0.3333, 0.1335], ["C", 0.6667, 0.6667, 0.1335], ["C", 0.8333, 0.0, 0.1335], ["C", 0.6667, 0.1667, 0.1335], ["C", 0.8333, 0.5, 0.1335], ["C", 0.0, 0.8333, 0.1335], ["C", 0.0, 0.3333, 0.1335], ["Si", 0.1667, 0.6667, 0.178], ["Si", 0.3333, 0.0, 0.178], ["Si", 0.1667, 0.1667, 0.178], ["Si", 0.3333, 0.5, 0.178], ["Si", 0.5, 0.8333, 0.178], ["Si", 0.5, 0.3333, 0.178], ["Si", 0.6667, 0.6667, 0.178], ["Si", 0.8333, 0.0, 0.178], ["Si", 0.6667, 0.1667, 0.178], ["Si", 0.8333, 0.5, 0.178], ["Si", 0.0, 0.8333, 0.178], ["Si", 0.0, 0.3333, 0.178], ["C", 1.0, 0.5, 0.1927], ["C", 0.1667, 0.8333, 0.1927], ["C", 0.0, 0.0, 0.1927], ["C", 0.1667, 0.3333, 0.1927], ["C", 0.3333, 0.6667, 0.1927], ["C", 0.3333, 0.1667, 0.1927], ["C", 0.5, 0.5, 0.1927], ["C", 0.6667, 0.8333, 0.1927], ["C", 0.5, 1.0, 0.1927], ["C", 0.6667, 0.3333, 0.1927], ["C", 0.8333, 0.6667, 0.1927], ["C", 0.8333, 0.1667, 0.1927], ["Si", 1.0, 0.5, 0.2373], ["Si", 0.1667, 0.8333, 0.2373], ["Si", 0.0, 0.0, 0.2373], ["Si", 0.1667, 0.3333, 0.2373], ["Si", 0.3333, 0.6667, 0.2373], ["Si", 0.3333, 0.1667, 0.2373], ["Si", 0.5, 0.5, 0.2373], ["Si", 0.6667, 0.8333, 0.2373], ["Si", 0.5, 1.0, 0.2373], ["Si", 0.6667, 0.3333, 0.2373], ["Si", 0.8333, 0.6667, 0.2373], ["Si", 0.8333, 0.1667, 0.2373], ["C", 0.1667, 0.6667, 0.2521], ["C", 0.3333, 0.0, 0.2521], ["C", 0.1667, 0.1667, 0.2521], ["C", 0.3333, 0.5, 0.2521], ["C", 0.5, 0.8333, 0.2521], ["C", 0.5, 0.3333, 0.2521], ["C", 0.6667, 0.6667, 0.2521], ["C", 0.8333, 0.0, 0.2521], ["C", 0.6667, 0.1667, 0.2521], ["C", 0.8333, 0.5, 0.2521], ["C", 0.0, 0.8333, 0.2521], ["C", 0.0, 0.3333, 0.2521], ["H", 0.1667, 0.6667, 0.2773], ["H", 0.3333, 0.0, 0.2773], ["H", 0.1667, 0.1667, 0.2773], ["H", 0.3333, 0.5, 0.2773], ["H", 0.5, 0.8333, 0.2773], ["H", 0.5, 0.3333, 0.2773], ["H", 0.6667, 0.6667, 0.2773], ["H", 0.8333, 0.0, 0.2773], ["H", 0.6667, 0.1667, 0.2773], ["H", 0.8333, 0.5, 0.2773], ["H", 0.0, 0.8333, 0.2773], ["H", 0.0, 0.3333, 0.2773], ["Ti", 0.8308, 0.4989, 0.9298], ["O", 0.105, 0.4312, 0.7475], ["O", 0.0785, 0.6677, 0.7555], ["Tm", 0.2107, 0.1635, 0.8814], ["Tm", 0.513, 0.8575, 0.7145], ["O", 0.082, 0.1323, 0.8397], ["Ti", 0.3352, 0.5129, 0.9364], ["O", 0.6172, 0.1137, 0.7359], ["O", 0.6632, 0.354, 0.9606], ["Ti", 0.9628, 0.2001, 0.8506], ["O", 0.3064, 0.8367, 0.9025], ["O", 0.9435, 0.0309, 0.7871], ["O", 0.8213, 0.6881, 0.6831], ["O", 0.0765, 0.1788, 0.7331], ["O", 0.9786, 0.6802, 0.9104], ["O", 0.2129, 0.0202, 0.7399], ["O", 0.8649, 0.7051, 0.7953], ["Ti", 0.8687, 0.6051, 0.759], ["O", 0.8218, 0.2538, 0.8368], ["Ti", 0.1621, 0.8327, 0.7277], ["O", 0.2072, 0.5223, 0.9104], ["O", 0.2481, 0.3025, 0.7852], ["O", 0.2868, 0.6116, 0.7951], ["O", 0.3865, 0.5585, 0.7321], ["Ti", 0.7598, 0.9911, 0.7743], ["O", 0.7244, 0.8936, 0.7379], ["O", 0.479, 0.7772, 0.8541], ["O", 0.1558, 0.9702, 0.911], ["O", 0.4481, 0.1548, 0.911], ["Ti", 0.4723, 0.1616, 0.8316], ["Tm", 0.99, 0.3231, 0.9303], ["O", 0.1908, 0.3458, 0.6844], ["O", 0.501, 0.5012, 0.9622], ["O", 0.3051, 0.4853, 0.8564], ["O", 0.9061, 0.4798, 0.7935], ["O", 0.669, 0.8262, 0.683], ["O", 0.0346, 0.2273, 0.8899], ["Ti", 0.8409, 0.8385, 0.7073], ["Ti", 0.4883, 0.3133, 0.9336], ["O", 0.3505, 0.1717, 0.9626], ["Ti", 0.2322, 0.1742, 0.7173], ["O", 0.4869, 0.5004, 0.8136], ["Ti", 0.612, 0.9539, 0.839], ["Ti", 0.5064, 0.49, 0.7271], ["O", 0.3348, 0.6678, 0.6844], ["O", 0.846, 0.3792, 0.9062], ["O", 0.5368, 0.0576, 0.8548], ["Tm", 0.4334, 0.1014, 0.7606], ["O", 0.1779, 0.3542, 0.9613], ["Ti", 0.0996, 0.5332, 0.7816], ["Ti", 0.6665, 0.6893, 0.9332], ["O", 0.4108, 0.2928, 0.7368], ["Ti", 0.748, 0.2644, 0.7132], ["O", 0.6556, 0.3137, 0.684], ["Ti", 0.7809, 0.2803, 0.7983], ["Ti", 0.1255, 0.7829, 0.8813], ["Ti", 0.3106, 0.6523, 0.8755], ["O", 0.1612, 0.6564, 0.8578], ["Ti", 0.6669, 0.6476, 0.8028], ["O", 0.8437, 0.1683, 0.961], ["O", 0.159, 0.8229, 0.685], ["O", 0.8043, 0.0067, 0.8513], ["O", 0.8611, 0.2027, 0.7691], ["O", 0.501, 0.6396, 0.9083], ["O", 0.8285, 0.8186, 0.9126], ["O", 0.8318, 0.6747, 0.9615], ["O", 0.4995, 0.9883, 0.6818], ["O", 0.9451, 0.7852, 0.7349], ["Ti", 0.2923, 0.4573, 0.8121], ["O", 0.1643, 0.8516, 0.9614], ["O", 0.6256, 0.0263, 0.7975], ["O", 0.9979, 0.9888, 0.9624], ["O", 0.6536, 0.497, 0.9125], ["O", 0.6609, 0.8102, 0.9623], ["O", 0.0447, 0.4979, 0.6855], ["O", 0.6822, 0.8254, 0.802], ["O", 0.3563, 0.3523, 0.9119], ["Tm", 0.9193, 0.893, 0.8297], ["O", 0.339, 0.0429, 0.8063], ["O", 0.9861, 0.9862, 0.6846], ["O", 0.3453, 0.6533, 0.9627], ["O", 0.3416, 0.8735, 0.7404], ["O", 0.7186, 0.6693, 0.8449], ["O", 0.4129, 0.2688, 0.855], ["O", 0.6638, 0.5819, 0.7546], ["O", 0.0895, 0.8862, 0.8542], ["Ti", 0.1958, 0.4937, 0.7076], ["O", 0.8304, 0.188, 0.6852], ["O", 0.5167, 0.4981, 0.6842], ["Tm", 0.522, 0.504, 0.8679], ["Ti", 0.062, 0.2265, 0.773], ["O", 0.4685, 0.9848, 0.9612], ["O", 0.5992, 0.2674, 0.7982], ["O", 0.3114, 0.1537, 0.6817], ["Ti", 0.9907, 0.8535, 0.9355], ["Ti", 0.3373, 0.9769, 0.9327], ["O", 0.9722, 0.4913, 0.9606], ["O", 0.0748, 0.3639, 0.8104], ["O", 0.8039, 0.4301, 0.7374]]}, "definitions": "The barrier for holes is the channel's valence edge less the insulator's, and that for electrons is the insulator's conduction edge less the channel's. By our own rule, the glass's valence edge passes over one filled level for every 20 anions, which in oxides usually puts it 0.2 to 0.7 eV under the highest, and with nitrogen can put it further. Its conduction edge passes over up to as many empty levels that are spread over fewer than ten atoms.", "run_times": ["r²SCAN and HSE06 on the channel's crystal in our DFT code (8 atoms): 8 s on 16 vCPUs (Intel Xeon).", "melt, quench and vibrations of the glass with PET-MAD, 6 runs (116 atoms): 1,499 to 2,337 s each on 4 vCPUs (AMD EPYC, Intel Xeon).", "r²SCAN relaxation of the glass in our DFT code, 6 runs (116 atoms): 326 to 1,073 s each on 16 vCPUs (AMD EPYC, Intel Xeon).", "levels of the glass in our DFT code, once with HSE06 and twice with dielectric-dependent PBE0, 6 runs (116 atoms): 380 to 905 s each on 16 vCPUs (AMD EPYC, Intel Xeon).", "melt and quench of the insulator on the channel with PET-MAD, 10 runs (267 atoms): 1,187 to 3,326 s each on 16 vCPUs (AMD EPYC, Intel Xeon).", "r²SCAN relaxation of the stack in our DFT code, 10 runs (363 atoms): 190 to 526 s each on 16 vCPUs (AMD EPYC, Intel Xeon)."]}